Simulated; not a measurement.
{"material": "Pm-3m HoMg(100) on I4/m Nb₅Se₄(110)", "family": "joints between two conductors", "design": {"substrate": "Nb5Se4", "film": "HoMg", "fit": 1}, "method": "One abrupt interface between two stoichiometric slabs in vacuum, at 0 K, with the film strained to the substrate. Indices are on the axes of each space group's standard setting. Each crystal was relaxed beforehand in r²SCAN+rVV10 in VASP. The learned potential PET-MAD ranked its faces and endings, and with D3 chose the arrangement, and but for magnetic metals and some other magnets set the film's thinning and inner displacements and each slab's far face, which DFT holds as they are. r²SCAN+rVV10 in our DFT code (PAW, 480 eV, dipole correction) relaxed up to 6 Å on each side of the interface, and the same atoms of each slab alone, for up to three pairs of endings. The values are those of the pair with the highest work of separation less the cost of its two cuts, which is the potential's less what the bare slabs gain in DFT.", "check_against_measurements": {"summary": "The works were compared with published values for 30 pairs. The 6 pairs of solid elements, whose values rest on estimated surface energies, were 0.27 J/m² off (root mean square), but the 24 of a metal on a carbide, nitride or boride, mostly measured as liquid drops and then raised by 28% (the median by which the solid metals' calculated surface energies exceed their liquids' measured surface tensions), were 1.3 J/m² too high on average, and their differences hardly beat predicting none (1.15 against 1.26 J/m²). The work functions of 41 faces, nearly all of elements, were 0.31 eV off, and 0.11 eV too low on average. Works between other compounds, and the distance, are unchecked. About a fifth of the library was added after this comparison: most of its magnets, ordered alloys and semimetals, every crystal of over 24 atoms, and those with Pr, Nd or a noble gas.", "properties": {"work of separation": {"bar": "missed, with an error in a change of 1.18 J/m², against a bar of 0.45 and 1.44 for predicting no change", "least_change_taken_as_resolved": "1.45 J/m²"}, "contact potential": {"bar": "missed, with an error in a change of 0.41 eV, against a bar of 0.30 and 0.82 for predicting no change", "least_change_taken_as_resolved": "0.45 eV"}}}, "known_limit": "Where our DFT code holds a lanthanide's 4f shell in the core, it uses pslibrary's PAW files with an added f projector. That projector was set by agreement with VASP, so a repeat in VASP isn't wholly independent.", "warnings": ["The 4f electrons of Ho are held in the core, as for a trivalent atom, by pslibrary's PAW files with an added f projector that was set by agreement with VASP.", "Nothing tests how far the two crystals would react in time, or whether this interface could be grown. Other faces, endings or oxygen contents can give very different values."], "caution": "Some of these results are doubtful; see the notes after them.", "substrate": {"formula": "Nb5Se4", "space_group": "I4/m", "lattice_lengths_A": [9.904, 9.904, 3.444], "face": "(110)", "cells_in_the_ending": 1, "outer_planes_before_relaxing": "NbSe, Se at 0.8 Å, Nb at 1.9 Å, Nb at 2.4 Å", "on_the_relaxed_bare_face": "each element's outermost atom lies at a depth of 0.0 Å for Se and 0.5 Å for Nb", "bare_work_function_eV": 3.77}, "film": {"formula": "HoMg", "space_group": "Pm-3m", "lattice_lengths_A": [3.764, 3.764, 3.764], "face": "(100)", "cells_in_the_ending": 1, "outer_planes_before_relaxing": "Ho, Mg at 1.9 Å", "on_the_relaxed_bare_face": "each element's outermost atom lies at a depth of 0.0 Å for Ho and 1.7 Å for Mg", "note": "The lattice lengths are the unstrained crystal's, and the bare levels the strained film's.", "bare_work_function_eV": 3.03}, "fit": "8 cells of HoMg(100) on 5 of Nb₅Se₄(110), with [012] along [1-13], in 120.6 Å² and 154 atoms; the film is strained by +4.0% and +2.3% in the plane and −3.5% along its normal", "values": {"work_of_separation_J_per_m2": 2.01, "shortest_distance_across_A": 2.7, "contact_potential_eV": -0.74}, "standard_errors": {}, "definitions": {"work_of_separation_J_per_m2": "The energy to part the interface into two relaxed slabs, with the film still strained.", "shortest_distance_across_A": "The shortest distance between an atom of the substrate and one of the film.", "contact_potential_eV": "The film's work function less the substrate's, on the bare faces that join."}, "search": ["the learned potential PET-MAD, with D3's dispersion, relaxed 32 placings of 2 pairs of endings, and has a work of separation of 2.11 J/m² for this one", "Nb₅Se₄ ends, before relaxing and in one cell of its face, in NbSe, Se at 0.8 Å, Nb at 1.9 Å, Nb at 2.4 Å", "HoMg ends, before relaxing and in one cell of its face, in Ho, Mg at 1.9 Å", "the potential has no spin, and was given Y in place of Ho"], "other_endings": ["in the same DFT with HoMg ending in Mg, Ho at 1.9 Å, which ranks 0.91 J/m² behind: contact potential −0.15 eV and work of separation 1.10 J/m², with a bare work function of 3.62 eV for HoMg and Mg–Se nearest across (its joined cell's furthest atom, of Mg, moved 0.64 Å)"], "bonding": "shortest distance across 2.70 Å (Ho–Se, the film's atom first); contacts within 1.17 times their covalent radii and 0.7 Å of both atoms' shortest: Ho–Se 15.8 per nm² at 2.70–3.45 Å, Mg–Se 0.8 per nm² at 2.75 Å, Ho–Nb 6.6 per nm² at 2.96–3.51 Å", "structure": {"cell_A": [[5.166, 7.003, 0.0], [-12.055, 7.003, 0.0], [0.0, 0.0, 40.32]], "symbols": "Se Nb Se Nb Nb Nb Se Nb Se Se Nb Se Nb Nb Nb Se Nb Se Se Nb Se Nb Nb Nb Se Nb Se Se Nb Se Nb Nb Nb Se Nb Se Se Nb Se Nb Nb Nb Se Nb Se Se Nb Se Nb Nb Nb Se Nb Se Se Nb Se Nb Nb Nb Se Nb Se Se Nb Se Nb Nb Nb Se Nb Se Se Nb Se Nb Nb Nb Se Nb Se Se Nb Se Nb Nb Nb Se Nb Se Mg Ho Mg Ho Mg Ho Mg Ho Mg Ho Mg Ho Mg Ho Mg Ho Mg Ho Mg Ho Mg Ho Mg Ho Mg Ho Mg Ho Mg Ho Mg Ho Mg Ho Mg Ho Mg Ho Mg Ho Mg Ho Mg Ho Mg Ho Mg Ho Mg Ho Mg Ho Mg Ho Mg Ho Mg Ho Mg Ho Mg Ho Mg Ho", "substrate_atoms": 90, "positions_from_the_learned_potential_A": [[-5.17, 12.51, 6.75], [-5.17, 7.5, 7.18], [-6.89, 9.45, 7.45], [-6.89, 11.71, 8.7], [-6.89, 6.94, 9.17], [-5.17, 9.25, 9.55], [-5.17, 11.6, 10.74], [-6.89, 13.53, 11.37], [-6.89, 8.57, 11.49], [-6.89, 12.44, 13.74], [-6.89, 7.48, 13.86], [-5.18, 9.43, 14.45], [-5.13, 11.78, 15.65], [-8.63, 7.0, 16.1], [-6.84, 9.22, 16.56], [-6.89, 11.6, 17.67], [-10.46, 6.56, 18.38], [-5.1, 8.71, 18.48], [-6.89, 5.51, 6.75], [-1.72, 7.5, 7.18], [-3.44, 9.45, 7.45], [-3.44, 11.71, 8.7], [-3.44, 6.94, 9.17], [-1.72, 9.25, 9.55], [-6.89, 4.59, 10.74], [-8.61, 6.52, 11.37], [-3.44, 8.57, 11.49], [-8.61, 5.44, 13.74], [-3.44, 7.48, 13.86], [-1.71, 9.4, 14.48], [-6.86, 4.77, 15.62], [-5.09, 7.07, 15.95], [-3.46, 9.39, 16.5], [-3.35, 11.73, 17.8], [-6.43, 6.43, 18.01], [-1.86, 8.62, 18.4], [-3.44, 5.51, 6.75], [1.72, 7.5, 7.18], [0.0, 9.45, 7.45], [-5.17, 4.7, 8.7], [0.0, 6.94, 9.17], [-3.44, 2.24, 9.55], [-3.44, 4.59, 10.74], [-5.17, 6.52, 11.37], [-0.0, 8.57, 11.49], [-5.17, 5.44, 13.74], [0.0, 7.48, 13.86], [-3.44, 2.37, 14.53], [-3.51, 4.74, 15.62], [-1.7, 7.07, 16.03], [-0.01, 9.31, 16.55], [-5.03, 4.97, 19.78], [-3.49, 6.54, 18.15], [1.66, 8.49, 18.69], [3.44, 5.51, 6.75], [-8.61, 7.5, 7.18], [1.72, 2.45, 7.45], [1.72, 4.7, 8.7], [-10.33, 6.94, 9.17], [-8.61, 9.25, 9.55], [-8.61, 11.6, 10.74], [1.72, 6.52, 11.37], [-10.33, 8.57, 11.49], [1.72, 5.44, 13.74], [-10.33, 7.48, 13.86], [-8.63, 9.37, 14.56], [3.38, 4.75, 15.67], [-6.88, 14.0, 16.11], [-10.28, 9.24, 16.69], [1.68, 4.61, 17.99], [3.51, 6.52, 18.26], [-8.36, 8.2, 18.58], [-0.0, 5.51, 6.75], [0.0, 0.49, 7.18], [-1.72, 2.45, 7.45], [-1.72, 4.7, 8.7], [3.45, 6.94, 9.17], [0.0, 2.24, 9.55], [-0.0, 4.59, 10.74], [-1.72, 6.52, 11.37], [-1.72, 1.57, 11.49], [-1.72, 5.44, 13.74], [3.44, 7.48, 13.86], [0.02, 2.36, 14.64], [0.04, 4.77, 15.69], [1.68, 7.04, 16.1], [-1.8, 2.22, 16.63], [-1.83, 4.59, 17.64], [-0.21, 6.55, 18.21], [-0.03, 1.67, 18.57], [0.11, 3.24, 33.57], [-0.76, 0.62, 31.68], [0.1, 3.24, 29.82], [-0.76, 0.62, 28.0], [0.1, 3.24, 26.19], [-0.73, 0.57, 24.39], [0.01, 3.36, 22.59], [-0.71, 0.49, 20.99], [-1.62, 6.74, 33.57], [-2.48, 4.12, 31.68], [-1.62, 6.75, 29.82], [-2.48, 4.12, 28.0], [-1.62, 6.75, 26.19], [-2.49, 4.21, 24.37], [-1.53, 6.66, 22.41], [-2.27, 4.12, 20.36], [1.83, 8.49, 33.57], [0.96, 5.87, 31.68], [1.83, 8.5, 29.82], [0.96, 5.87, 28.0], [1.82, 8.5, 26.19], [1.03, 5.91, 24.33], [1.9, 8.69, 22.68], [1.3, 6.01, 20.69], [-6.78, 8.49, 33.57], [-7.65, 5.87, 31.68], [-6.78, 8.5, 29.82], [-7.65, 5.87, 28.0], [-6.79, 8.5, 26.19], [-7.63, 5.89, 24.32], [-7.01, 8.55, 22.43], [-7.85, 5.85, 20.52], [-3.34, 10.24, 33.57], [-4.2, 7.62, 31.68], [-3.34, 10.25, 29.82], [-4.2, 7.62, 28.0], [-3.34, 10.25, 26.19], [-4.23, 7.63, 24.34], [-3.26, 10.28, 22.43], [-4.3, 7.57, 20.9], [-5.06, 4.99, 33.57], [-0.76, 9.37, 31.68], [-5.06, 4.99, 29.82], [-0.76, 9.37, 28.0], [-5.06, 5.0, 26.19], [-0.8, 9.31, 24.35], [-5.07, 4.87, 22.58], [-0.46, 9.25, 20.62], [3.55, 4.99, 33.57], [-9.37, 9.37, 31.68], [3.55, 4.99, 29.82], [-9.37, 9.37, 28.0], [3.55, 5.0, 26.19], [-9.45, 9.33, 24.32], [-8.46, 11.77, 22.51], [-9.93, 9.53, 20.36], [-10.23, 6.74, 33.57], [-5.92, 11.12, 31.68], [-10.23, 6.75, 29.82], [-5.92, 11.12, 28.0], [-10.23, 6.75, 26.19], [-5.89, 11.1, 24.27], [-10.16, 6.7, 22.4], [-6.06, 11.06, 20.34]], "relaxed_positions_A": [[-5.17, 12.51, 6.75], [-5.17, 7.5, 7.18], [-6.89, 9.45, 7.45], [-6.89, 11.71, 8.7], [-6.89, 6.94, 9.17], [-5.17, 9.25, 9.55], [-5.17, 11.6, 10.74], [-6.89, 13.53, 11.37], [-6.89, 8.57, 11.49], [-6.89, 12.44, 13.74], [-6.89, 7.48, 13.86], [-5.2, 9.46, 14.46], [-5.13, 11.79, 15.67], [-8.61, 7.01, 16.12], [-6.83, 9.23, 16.58], [-6.88, 11.57, 17.69], [-10.47, 6.54, 18.37], [-5.1, 8.69, 18.54], [-6.89, 5.51, 6.75], [-1.72, 7.5, 7.18], [-3.44, 9.45, 7.45], [-3.44, 11.71, 8.7], [-3.44, 6.94, 9.17], [-1.72, 9.25, 9.55], [-6.89, 4.59, 10.74], [-8.61, 6.52, 11.37], [-3.44, 8.57, 11.49], [-8.61, 5.44, 13.74], [-3.44, 7.48, 13.86], [-1.71, 9.44, 14.47], [-6.83, 4.78, 15.68], [-5.09, 7.09, 15.98], [-3.47, 9.38, 16.47], [-3.37, 11.7, 17.82], [-6.41, 6.36, 18.02], [-1.85, 8.67, 18.39], [-3.44, 5.51, 6.75], [1.72, 7.5, 7.18], [0.0, 9.45, 7.45], [-5.17, 4.7, 8.7], [0.0, 6.94, 9.17], [-3.44, 2.24, 9.55], [-3.44, 4.59, 10.74], [-5.17, 6.52, 11.37], [0.0, 8.57, 11.49], [-5.17, 5.44, 13.74], [0.0, 7.48, 13.86], [-3.43, 2.42, 14.54], [-3.53, 4.78, 15.72], [-1.71, 7.12, 16.03], [-0.01, 9.32, 16.53], [-5.0, 4.99, 19.84], [-3.43, 6.57, 18.21], [1.65, 8.42, 18.75], [3.44, 5.51, 6.75], [-8.61, 7.5, 7.18], [1.72, 2.45, 7.45], [1.72, 4.7, 8.7], [-10.33, 6.94, 9.17], [-8.61, 9.25, 9.55], [-8.61, 11.6, 10.74], [1.72, 6.52, 11.37], [-10.33, 8.57, 11.49], [1.72, 5.44, 13.74], [-10.33, 7.48, 13.86], [-8.63, 9.4, 14.6], [3.34, 4.79, 15.73], [-6.88, 14.02, 16.1], [-10.32, 9.23, 16.67], [1.69, 4.59, 18.05], [3.55, 6.52, 18.26], [-8.36, 8.16, 18.62], [-0.0, 5.51, 6.75], [0.0, 0.49, 7.18], [-1.72, 2.45, 7.45], [-1.72, 4.7, 8.7], [3.45, 6.94, 9.17], [0.0, 2.24, 9.55], [0.0, 4.59, 10.74], [-1.72, 6.52, 11.37], [-1.72, 1.57, 11.49], [-1.72, 5.44, 13.74], [3.44, 7.48, 13.86], [0.01, 2.41, 14.64], [0.05, 4.81, 15.79], [1.68, 7.08, 16.11], [-1.76, 2.22, 16.61], [-1.85, 4.53, 17.75], [-0.25, 6.55, 18.2], [-0.02, 1.65, 18.6], [0.11, 3.24, 33.44], [-0.75, 0.61, 31.56], [0.11, 3.24, 29.7], [-0.75, 0.61, 27.88], [0.11, 3.24, 26.06], [-0.71, 0.56, 24.33], [0.03, 3.34, 22.6], [-0.73, 0.5, 20.99], [-1.61, 6.74, 33.44], [-2.47, 4.11, 31.56], [-1.61, 6.74, 29.7], [-2.47, 4.12, 27.88], [-1.61, 6.74, 26.06], [-2.49, 4.21, 24.3], [-1.51, 6.68, 22.45], [-2.32, 4.15, 20.5], [1.84, 8.49, 33.44], [0.97, 5.86, 31.56], [1.84, 8.49, 29.7], [0.97, 5.87, 27.88], [1.83, 8.49, 26.06], [1.04, 5.9, 24.26], [1.89, 8.63, 22.67], [1.29, 6.0, 20.66], [-6.77, 8.49, 33.44], [-7.64, 5.86, 31.56], [-6.78, 8.49, 29.7], [-7.64, 5.87, 27.88], [-6.78, 8.49, 26.06], [-7.63, 5.89, 24.27], [-6.95, 8.52, 22.42], [-7.85, 5.83, 20.56], [-3.33, 10.24, 33.44], [-4.19, 7.62, 31.56], [-3.33, 10.24, 29.7], [-4.19, 7.62, 27.88], [-3.33, 10.24, 26.06], [-4.21, 7.64, 24.28], [-3.26, 10.28, 22.44], [-4.21, 7.58, 20.92], [-5.05, 4.99, 33.44], [-0.75, 9.37, 31.56], [-5.05, 4.99, 29.7], [-0.75, 9.37, 27.88], [-5.05, 4.99, 26.06], [-0.81, 9.31, 24.28], [-5.08, 4.91, 22.58], [-0.48, 9.28, 20.65], [3.56, 4.99, 33.44], [-9.36, 9.37, 31.56], [3.56, 4.99, 29.7], [-9.36, 9.37, 27.88], [3.56, 4.99, 26.06], [-9.44, 9.31, 24.24], [-8.46, 11.8, 22.49], [-9.91, 9.56, 20.36], [-10.22, 6.74, 33.44], [-5.92, 11.12, 31.56], [-10.22, 6.74, 29.7], [-5.92, 11.12, 27.88], [-10.22, 6.74, 26.06], [-5.87, 11.11, 24.21], [-10.18, 6.7, 22.4], [-6.02, 11.09, 20.39]], "largest_force_eV_per_A": 0.061}, "notes_on_the_results": {"warnings": ["The joined cell has rearranged, moving an atom of Se in Nb₅Se₄ by 2.2 Å, and another search could end elsewhere.", "The crystals have begun to react or mix, and the values include that. These atoms have lost at least half of their shortest bonds to their own crystal, and are bonded to the other: 1 Se of Nb₅Se₄ (from Nb to Mg)."]}, "run_times": ["structure search with the learned potential PET-MAD and D3 (154 atoms): 340 s on 16 vCPUs (AMD EPYC).", "r²SCAN+rVV10 relaxation of a slab in our DFT code, 5 runs (64 to 154 atoms): 28 to 1,448 s each on 16 vCPUs (AMD EPYC, Intel Xeon).", "r²SCAN+rVV10 single point of a slab in our DFT code, 5 runs (64 to 154 atoms): 27 to 468 s each on 16 vCPUs (AMD EPYC, Intel Xeon)."]}